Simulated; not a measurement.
{"formula": "La3Co13B2", "space_group": "P6/mmm", "property": "relaxed structure and formation energy", "method": {"name": "r²SCAN", "program": "dft", "known_error": "On magnetic metals in our tests, it missed measured formation enthalpies by 0.08 eV per atom and volumes by 2% on average. Its competing phases and elements may have used any of our builds. Put on one zero, their energies agreed within 0.13 meV per atom in nine of ten, but about one magnetic run in fifty ended in another state."}, "notes": ["A learned potential took the relaxation's first steps, and DFT finished it. No distortion of lower symmetry was looked for, except any that an order of spins or orbitals brings, so the crystal may be unstable against one.", "The hull is built from a list of measured and predicted phases of these elements, in the same method. Most of those were relaxed by a learned potential and then loosely by DFT, which in a few left the potential's cell as it was.", "In our tests the cohesive energies of 22 transition metals missed by 0.4 eV per atom on average, and a compound carries its elements' errors in proportion.", "The states at the Fermi level are averaged over about 0.1 eV.", "A label such as La1 counts that element's sites, in the structure's order.", "The formation energy is relative to double hcp La, ferromagnetic fcc Co (lower in r²SCAN than its usual form) and α-rhombohedral B.", "Our list of phases has no other structure of this formula, so none was compared.", "r²SCAN puts the magnetic metals Cr, Fe and Co too low in energy beside many of their compounds, so one that has been made can seem unstable, most of all where that element is among its competing phases. In our tests, the formation energies of CoSb, Co₂P, Zr₂Co, HfCo₂, FeGe, FeSi and Cr₃Si lay about 0.1 to 0.2 eV per atom above measured ones, but those of Pt's alloys with Cr or Fe (CrPt₃, FePt, FePt₃ and Fe₃Pt) lay about as far below.", "r²SCAN can give a metal moments that are too large, or that the real one lacks, and can choose the wrong order."], "structure": {"cell": {"a": 5.159, "c": 10.553}, "sites": [["La", "1a", 0, 0, 0], ["La", "2e", 0, 0, 0.319], ["Co", "3g", 0.5, 0, 0.5], ["Co", "4h", "1/3", "2/3", 0.3215], ["Co", "6i", 0.5, 0, 0.135], ["B", "2c", "1/3", "2/3", 0]], "relaxed_in": "r²SCAN", "before_relaxation": {"source": "a guess, made by putting other elements into another crystal's structure, and relaxing or resizing it with learned potentials", "space_group": "P6/mmm", "cell": {"a": 5.114, "c": 10.745}, "sites": [["La", "1a", 0, 0, 0], ["La", "2e", 0, 0, 0.3172], ["Co", "3g", 0.5, 0, 0.5], ["Co", "4h", "1/3", "2/3", 0.3223], ["Co", "6i", 0.5, 0, 0.1343], ["B", "2c", "1/3", "2/3", 0]]}}, "values": {"formation_energy_eV_per_atom": -0.044, "energy_above_hull_meV_per_atom": 94, "cohesive_energy_eV_per_atom": 4.8, "band_gap_eV": 0.0, "states_at_fermi_level_per_eV_per_atom": 0.93, "unenhanced_sommerfeld_coefficient_mJ_per_K2_per_mol_of_atoms": 2.2, "density_g_per_cm3": 8.22, "volume_Å3_per_atom": 13.51, "magnetic_order": "ferromagnetic", "kind_of_order_is_decided_in_this_method": true, "net_moment_μB_per_formula_unit": 16.44, "dimensions_of_bonding": 3, "is_polar": false, "nearest_neighbours_Å": {"Co–B": 2.06, "Co–Co": 2.4, "La–Co": 2.95}, "neighbours": {"La1": "12 Co at 2.95 Å, 6 B at 2.98 Å and 2 La at 3.37 Å", "La2": "18 Co (6 at 2.98, 6 at 3.21 and 6 at 3.23 Å) and 2 La at 3.37 and 3.82 Å", "Co1": "8 Co (4 at 2.40 and 4 at 2.58 Å) and 4 La at 3.21 Å [icosahedron]", "Co2": "9 Co (3 at 2.40, 3 at 2.47 and 3 at 2.98 Å) and 3 La at 2.98 Å", "Co3": "2 B at 2.06 Å (93° apart), 7 Co (2 at 2.47, 4 at 2.58 and 1 at 2.85 Å) and 4 La (2 at 2.95 and 2 at 3.23 Å)", "B": "6 Co at 2.06 Å and 3 La at 2.98 Å [BCo₆La₃ tricapped trigonal prism]"}, "lowest_mixture_of_other_formulas": [{"formula": "LaCo13", "space_group": "Fm-3c", "share_of_atoms": 0.389, "formation_energy_eV_per_atom": -0.012, "structure_is_from": "the Materials Project"}, {"formula": "LaCo3", "space_group": "R-3m", "share_of_atoms": 0.333, "formation_energy_eV_per_atom": -0.036, "structure_is_from": "Alexandria"}, {"formula": "LaCo2B2", "space_group": "I4/mmm", "share_of_atoms": 0.278, "formation_energy_eV_per_atom": -0.437, "structure_is_from": "the Materials Project"}], "energy_above_that_mixture_meV_per_atom": 94}, "notes_on_the_results": {"notes": ["The relaxed crystal is itself among the listed phases, one built by analogy with a form of La₃Ni₁₃B₂."]}, "run_times": {"relaxation_and_ground_state": ["The learned potential PET-OMat, first guess at the structure, which DFT may not use (18 atoms): 9 s on 4 vCPUs (Intel Xeon).", "r²SCAN single point, 2 runs (18 atoms): 19 s (256 k-points, light settings) and 26 s (75 k-points, spin-polarised) on 4 vCPUs (Intel Xeon).", "r²SCAN single point, 16 runs (spin-polarised): from 11 s to 6.8 min (both of those: 18 atoms, 256 k-points, light settings) on 16 vCPUs, summing to 18 min.", "r²SCAN relaxation, 5 runs (spin-polarised): from 23 s (18 atoms, 196 k-points, 4 steps) to 2.1 min (36 atoms, 98 k-points, 7 steps) on 16 vCPUs (Intel Xeon), summing to 4.8 min.", "r²SCAN single point, 2 runs (18 atoms, 256 k-points, spin-polarised, light settings): 35 s to 1.7 min each on 16 vCPUs.", "r²SCAN single point with band energies (18 atoms, 600 k-points, bands at 108 k-points, spin-polarised): 32 s on 16 vCPUs (AMD EPYC).", "Together these used 7.0 vCPU-hours."]}}